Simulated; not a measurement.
{"formula": "InAl3P4", "space_group": "P-43m", "property": "point defect", "of": {"defect": "P vacancy"}, "method": {"name": "HSE06 supercell at one k-point, with the atoms relaxed from where r²SCAN left them after a search in PBEsol, and corrected for its size, with r²SCAN's changes of energy in a larger supercell of 96 atoms", "program": "VASP 6.6.1, with our DFT code for the band gap and the permittivities, and pydefect 0.10.1 for the correction", "known_error": "Seven anion vacancies' levels were 0.5 eV from measured ones on average; those tests had no larger supercell and no relaxation in the hybrid."}, "notes": ["Only the nearest neighbours are listed, so longer bonds may be left out.", "The remaining notes are on the crystal's structure and ground state.", "The gap in r²SCAN is typically 20 to 30% too narrow, by our tests."], "caution": "Some of these results are doubtful; see the notes after them.", "values": {"host_band_gap_eV": 2.41, "stable_charges": [3, 1, 0, -1], "transition_levels": [{"charges": "+3/+1", "above_valence_band_eV": 0.38, "below_conduction_band_eV": 2.03}, {"charges": "+1/0", "above_valence_band_eV": 1.7, "below_conduction_band_eV": 0.71}, {"charges": "0/-1", "above_valence_band_eV": 1.7, "below_conduction_band_eV": 0.71}], "capture_of_a_carrier": {"charge_before": 0, "captures": "hole", "zero_phonon_line_eV": 1.7, "relaxation_energy_eV": 0.43, "mean_phonon_energy_meV": 27, "huang_rhys_factor": 15.8, "classical_barrier_to_nonradiative_capture_eV": 0.92, "emission_peak_if_radiative_eV": 1.27, "emission_width_at_300_K_eV": 0.37}}, "structure": {"cell": {"a": 5.58}, "sites": [["In", "1a", 0, 0, 0], ["Al", "3c", 0, 0.5, 0.5], ["P", "4e", 0.261, 0.261, 0.261]], "relaxed_in": "r²SCAN", "starting_structure": "an ordered model of a disordered alloy, made by putting other elements into a structure from the Materials Project or the Crystallography Open Database and relaxing it with the learned potential PET-OMat"}, "ground_state": {"method": "r²SCAN", "program": "our DFT code", "energy_above_hull_meV_per_atom": 12, "magnetic_order": "none"}, "notes_on_the_results": {"notes": ["Charges from +3 to −3 were calculated, in a supercell of 48 atoms whose images lie 9.7 Å apart. There, at one mean-value k-point, away from Γ, VASP relaxed 20 defect structures with PBEsol, and then, with r²SCAN, the best at each charge that the defect held. A relaxation stops, often at its first step in the second functional, once it is predicted to gain under 4 meV more in the first or 8 meV in the second, and that gain is counted. One that runs out of steps may have up to 50 meV left. The size correction (after Kumagai and Oba) uses a static permittivity of 10.2.", "VASP then relaxed the perfect cell and seven of the defect's structures in HSE06, on the same lattice. The perfect cell's atoms moved by up to 0.01 Å, which gained 0.00 eV, and the defect's structures were given the same moves beforehand. The valence-band top is the perfect cell's highest level, moved by r²SCAN's step from its k-point to the true top, and the gap of 2.4 eV is HSE06's by our DFT code.", "With r²SCAN, VASP also relaxed the states that are stable or nearly so in a larger supercell, of 96 atoms whose images lie 13.7 Å apart, and corrected them likewise. That changed their energies by 0.00 eV at +3, +0.01 eV at +2, −0.02 eV at +1, +0.04 eV at 0, +0.09 eV at −1, −0.01 eV at −2 and +0.07 eV at −3. HSE06 wasn't run in that cell, and its energies at those charges are given the same changes.", "As the Fermi level rises through the gap, the defect's charge goes from +3 to +1, then 0, then −1. (+3/+1) lies 0.38 eV above the valence-band top and 2.03 eV below the conduction-band bottom. It takes more than one electron at once (negative U), and there the charge +2 lies 0.16 eV higher. (+1/0) lies 1.70 eV above the valence-band top and 0.71 eV below the conduction-band bottom. (0/−1) lies 1.70 eV above the valence-band top and 0.71 eV below the conduction-band bottom.", "Counting from the valence-band top, the study from r²SCAN's energies, in the same gap, has (+3/+1) at 0.30 eV; (+1/0) at 1.63 eV; (0/−1) at 1.78 eV; (−1/−2) at 2.35 eV.", "At a charge of +3, its 3 nearest Al (at first 2.38 Å away) move about 0.6 Å outwards, and its nearest In (at first 2.52 Å away) moves about 0.45 Å outwards. At a charge of +1, its 3 nearest Al (at first 2.38 Å away) move by 0.1 to 0.3 Å outwards, and its nearest In (at first 2.52 Å away) moves about 0.65 Å inwards. At a charge of 0, with one unpaired electron and 46% of the atoms' spin on three Al, its 3 nearest Al (at first 2.38 Å away) move by under 0.05 Å on average, and its nearest In (at first 2.52 Å away) moves about 0.75 Å inwards. At a charge of −1, its 3 nearest Al (at first 2.38 Å away) move by 0.1 to 0.3 Å inwards, and its nearest In (at first 2.52 Å away) moves about 0.6 Å inwards.", "At a charge of −3 it can rearrange, but the best such structure that was found misses being stable by 0.12 eV where it comes nearest: one In atom nearby moves 1.7 Å towards the site, and then has 3 Al at 2.66 Å and 2 P at 3.17 to 3.22 Å.", "The defect's own relaxation in HSE06 gained 0.01 eV at +3, 0.00 eV at +2, 0.01 eV at +1, 0.01 eV at 0, 0.01 eV at −1, 0.02 eV at −2 and 0.01 eV at −3.", "At a charge of 0 the defect can capture a hole from the valence-band top, which frees 1.70 eV. The atoms then move, by 4.3 amu^½ Å in mass-weighted distance, and give 0.43 eV to phonons, so the emission peaks at 1.27 eV. Of that relaxation, 0.05 eV is the correction for the cell's size, mostly for the ions' polarisation beyond it. The motion and its forces are only those within the cell. By the forces that set off that motion, the phonons' mean energy is 27 meV, and so the Huang–Rhys factor is 16. That makes the band 0.26 eV wide at half its height in the cold, and 0.37 eV at 300 K. The two states' parabolas cross 0.92 eV up, which is the classical barrier to capture without light. Any error in HSE06's gap passes into these energies. Stiff modes rule the phonons' mean energy, so the Huang–Rhys factor is a lower bound. In our one test, HSE06 put the emission of C in GaN 0.6 eV too low.", "The charge 0 is stable by only 0.01 eV, which is within this method's error, so it may not be stable at all. HSE06 often makes so wide a gap too narrow, by a few tenths of an eV or, in the widest, by over 2 eV, so levels may lie further from one edge or both than is given, and one just inside the true gap may be missed."]}, "run_times": {"this_property": ["Our DFT code, r²SCAN single point (8 atoms, 54 k-points): 6 s on 4 vCPUs (AMD EPYC).", "Our DFT code, HSE06 single point (8 atoms, 54 k-points): 10 s on 16 vCPUs (AMD EPYC).", "Our DFT code, r²SCAN single point with band energies (8 atoms, 108 k-points, bands at 4 k-points): 5 s on 4 vCPUs (AMD EPYC).", "Our DFT code, r²SCAN DFPT Γ-point phonons, permittivity and Born charges with their ground state (8 atoms, 5×5×5 k-mesh, 5×5×5 k-mesh for the density and further k-points of its own for the field's response): 13 s on 16 vCPUs (AMD EPYC).", "pydefect, finite-size charge corrections, 37 runs: 2 to 3 s each on 4 vCPUs, summing to 82 s.", "Its runs, timed or not, include those on the perfect crystal, and the semilocal search for the defect's structures."]}}